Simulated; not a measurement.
{"formula": "Ba2BiFeO5", "space_group": "Cmc2_1", "property": "altermagnetism and spin splitting", "method": {"name": "r²SCAN+U (U = 2.5 eV on Fe)", "program": "dft", "known_error": "Its classing of a given order agreed with a second analysis for all 137 antiferromagnets in our tests, so it is as sure as the calculated order and structure."}, "notes": ["The values leave out spin–orbit coupling.", "The remaining notes are on the crystal's structure and ground state.", "In our tests on oxides, the gap in r²SCAN with a U missed measured ones by 0.5 eV on average, and was about as often too wide as too narrow.", "r²SCAN+U can choose the wrong magnetic order, or give one to a crystal that really has none."], "structure": {"cell": {"a": 3.574, "b": 14.567, "c": 12.075}, "sites": [["Ba", "4a", 0, 0.0902, 0], ["Ba", "4a", 0, 0.154, 0.3221], ["Bi", "4a", 0, 0.1973, 0.6031], ["Fe", "4a", 0, 0.4603, 0.2429], ["O", "4a", 0, 0.0099, 0.6876], ["O", "4a", 0, 0.2691, 0.9793], ["O", "4a", 0, 0.3303, 0.2367], ["O", "4a", 0, 0.3342, 0.6517], ["O", "4a", 0, 0.4907, 0.884]], "relaxed_in": "r²SCAN+U (U = 2.5 eV on Fe)", "starting_structure": "a calculated one from the Alexandria database"}, "values": {"is_altermagnet": false, "largest_spin_moment_within_a_sphere_μB": 3.67, "best_other_order_less_best_altermagnet_meV_per_magnetic_atom": -85}, "ground_state": {"method": "r²SCAN+U", "program": "dft", "energy_above_hull_meV_per_atom": 80, "magnetic_order": "antiferromagnetic"}, "notes_on_the_results": {"notes": ["In the calculated order, spins are opposed in all of the Fe–Fe pairs at 3.57 Å. The real crystal's pattern can be another.", "It isn't an altermagnet, since a translation takes one spin's atoms to the other's, which makes the two spins' bands the same at every k-point. Of the orders that were searched, the best altermagnet lies 85 meV per Fe higher. That compares the best order of each sort on the structure and k-points of the search's rougher runs, and so leaves out what each gains by relaxing."]}}